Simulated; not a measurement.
{"formula": "CuCoMnSe3", "space_group": "P2_1/m", "property": "magnetocrystalline anisotropy and orbital moments", "method": {"name": "r²SCAN with spin–orbit coupling, in the projected form, by second variation, summed by tetrahedra, without the spins' canting", "program": "dft", "known_error": "On 20 ferromagnetic metals in our tests, given their measured structures and orders, it had the measured easy direction for 16 and the anisotropy constant within a factor of two for 10, but another order can reverse its sign. r²SCAN has no unique form for spins that can tilt. On 60 random magnets with small cells, in the DFT code but with smearing, older PAW data and coarser k-meshes, the spin–orbit part in its multicollinear form, which we trust less, differed from the projected form's by a median of 21%, and had the other sign for 6."}, "notes": ["These values belong to the calculated collinear order, which may well not be the real one, and another order would have others.", "In the calculated order, spins are parallel out to 2.52 Å, and opposed in all of the Co–Mn pairs at 2.77 Å and in none of the Co–Co pairs at 3.62 Å. The real crystal's pattern can be another.", "The anisotropy is for 0 K, and includes the dipolar energy. We haven't tested the orbital moments against measurements.", "An element's sites are numbered as they come in the structure.", "The remaining notes are on the crystal's structure and ground state.", "Without a U, r²SCAN+rVV10 can turn an insulating sulfide or selenide with moments into a metal, as r²SCAN did GaV₄S₈ in our tests, though most such metals had no gap in HSE06 either.", "r²SCAN+rVV10 can give a metal moments that are too large, or that the real one lacks, and can choose the wrong order."], "caution": "Some of these results are doubtful; see the notes after them.", "values": {"anisotropy_constant_MJ_per_m3": 0.15, "anisotropy_energy_meV_per_magnetic_atom": 0.057, "easy_axis": "b", "hard_axis": "[0.38 0 1]", "direction_is_clear_of_the_k_point_error": true, "spin_magnetisation_T": 0.13, "orbital_moments_μB": {"spins along b": {"Cu": 0.003, "Co": 0.106, "Mn": 0.026, "Se1": 0.009, "Se2": 0.009, "Se3": 0.01}, "spins along [1 0 −0.05]": {"Cu": 0.003, "Co": 0.117, "Mn": 0.019, "Se1": 0.006, "Se2": 0.008, "Se3": 0.011}}}, "structure": {"cell": {"a": 6.942, "b": 3.623, "c": 9.7, "beta": 101.91}, "sites": [["Cu", "2e", 0.088, 0.25, 0.0831], ["Co", "2e", 0.5476, 0.25, 0.4233], ["Mn", "2e", 0.7351, 0.25, 0.705], ["Se", "2e", 0.0801, 0.25, 0.8298], ["Se", "2e", 0.2274, 0.25, 0.4942], ["Se", "2e", 0.4421, 0.25, 0.1809]], "relaxed_in": "r²SCAN+rVV10", "starting_structure": "a calculated one from the Open Quantum Materials Database"}, "ground_state": {"method": "r²SCAN+rVV10", "program": "dft", "energy_above_hull_meV_per_atom": 133, "magnetic_order": "ferrimagnetic", "kind_of_order_is_decided_in_this_method": false}, "notes_on_the_results": {"notes": ["Spin–orbit coupling is added to the collinear state by second variation. In r²SCAN the spin moments within atomic spheres are Cu −0.08, Co −2.06, Mn 3.78, Se1 −0.07, Se2 −0.15, Se3 −0.14 μB. The magnetic atoms are taken to be those of Co and Mn.", "The easiest direction is b. Spins along [1 0 −0.05] cost 0.057 meV per magnetic atom more, and along [0.38 0 1], the hardest, 0.480. The barrier between the first two is K = 0.153 MJ/m³, to within about 0.053 from the k-points and how they are summed.", "In meV per magnetic atom, the energy along [1 0 −0.05] less that along b is made of +0.0232 from spin–orbit coupling in second variation with smearing, +0.0103 from removing the smearing and +0.0234 from the dipolar fields between the atoms (without a sample's shape). Half the change in each element's spin–orbit energy is Cu −0.0528, Co −0.0467, Mn +0.0134, Se +0.1139. That splits what two elements cause together equally between them, and would add up to the first part if second order were exact.", "Orbital moments are means over a site's atoms, projected on orthogonalised (Löwdin) atomic orbitals, in second variation, and positive where parallel to the atom's spin.", "The anisotropy field 2|K|/M would be 3.02 T and the hardness 3.45, but no field, magnetic hardness or energy product is given as a value where μ₀M is under 0.2 T.", "The elements' parts nearly cancel, so second variation may be far off a self-consistent result.", "The dipolar part is summed over the spin density of the run without spin–orbit coupling. It leaves out each atom's field on itself, taking an atom to be all the points that lie nearest to it. With touching spheres as the atoms, it would be +0.0223 meV per magnetic atom, in place of +0.0234.", "In its projected form, r²SCAN sees the spin density only along the direction that is being tested, so a tilt of the spins away from that direction has no exchange field. Symmetry lets the spins cant when they lie along some of these directions. The projected form leaves out the energy of that canting, which can exceed the whole anisotropy, and reverse its sign.", "The finest k-mesh has 1,440 points. The directions' energies are summed on it by tetrahedra, which have no smearing but converge more slowly with the k-mesh. The density, the spin and orbital moments and the elements' shares have a Gaussian smearing of 0.1 eV. The PAW data and the cutoff, of 561 eV, are the defaults of the DFT code.", "The remaining notes are on the crystal's structure and ground state.", "The magnetic order is undecided, since the lowest states are too close to rank with confidence."]}, "run_times": {"this_property": ["r²SCAN single point (12 atoms, 180 k-points, spin-polarised): 28 s on 8 vCPUs (Intel Xeon).", "NumPy and SciPy, dipolar sum over the spin density: 4 s on 8 vCPUs (Intel Xeon).", "r²SCAN single point with force-theorem magnetic anisotropy, continued from the converged state (12 atoms, 180 k-points, 1,440-point k-mesh for the non-self-consistent bands, spin-polarised): 4.5 min on 8 vCPUs (Intel Xeon).", "Together these used 41 vCPU-minutes."]}}